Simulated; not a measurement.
{"formula": "RuP4", "space_group": "C2/c", "property": "Mössbauer parameters", "of": {"nucleus": "99Ru"}, "method": {"name": "r²SCAN", "program": "dft", "known_error": "In our tests its isomer shifts missed 11 measured ones by 0.06 mm/s on average, of a range of 1.9."}, "notes": ["The parameters are for atoms at rest. Velocities are for the γ ray of 89.4 keV. The coupling is eQVzz, for the excited level's tabulated quadrupole moment Q of +231 mb (Stone, IAEA, INDC(NDS)-0833, 2021). A site's number counts its element's sites in the structure's order.", "The isomer shift is against Ru metal, from the density at the nucleus by a straight line that is fitted to the measured shifts of 11 sites. Four of those are complex ions, which we calculated in salts of our own choice. We haven't compared this nucleus's calculated couplings with measured ones."], "caution": "The crystal's structure or ground state is in some doubt; see the notes after the results.", "values": {"sites": {"Ru1": {"isomer_shift_mm_per_s": -0.3, "quadrupole_coupling_mm_per_s": -0.49, "Vzz_1e21_V_per_m2": -6.32, "asymmetry": 0.15, "Vzz_axis": "at 89° to its shortest bond (to P)"}, "Ru2": {"isomer_shift_mm_per_s": -0.25, "quadrupole_coupling_mm_per_s": -0.39, "Vzz_1e21_V_per_m2": -5.07, "asymmetry": 0.17, "Vzz_axis": "at 75° to its shortest bond (to P)"}}, "mean_isomer_shift_mm_per_s": -0.27}, "structure": {"cell": {"a": 5.175, "b": 10.785, "c": 11.419, "beta": 89.77}, "sites": [["Ru", "4c", 0.25, 0.25, 0], ["Ru", "4e", 0, 0.0726, 0.25], ["P", "8f", 0.044, 0.0892, 0.454], ["P", "8f", 0.066, 0.401, 0.4743], ["P", "8f", 0.1948, 0.422, 0.2851], ["P", "8f", 0.1967, 0.2652, 0.7894]], "relaxed_in": "r²SCAN", "starting_structure": "a calculated one from the Open Quantum Materials Database"}, "ground_state": {"method": "r²SCAN", "program": "dft", "energy_above_hull_meV_per_atom": 21, "magnetic_order": "none"}, "notes_on_the_results": {"notes": ["By Löwdin's projections, Ru1's d orbitals hold 7.50 electrons, and dxy + dx²−y² − (dxz + dyz)/2 − dz² is −0.06, with z along the axis of Vzz; Ru2's d orbitals hold 7.51 electrons, and dxy + dx²−y² − (dxz + dyz)/2 − dz² is −0.04, with z along the axis of Vzz. These counts move charge from anions to cations, so they compare only between sites with like neighbours, and to about 0.03 electron. A positive imbalance makes Vzz more positive, but uneven p orbitals, which aren't counted, often outweigh it.", "The remaining notes are on the crystal's structure and ground state.", "The crystal lies 21 meV per atom above another structure of this formula, a measured one (COD 1534314) in space group P-1.", "At its size, the gap in r²SCAN is typically 20 to 40% too narrow, by our tests, and can be under half the real one."]}, "run_times": {"this_property": ["r²SCAN single point with electric field gradients (20 atoms, 147 k-points): 13 s on 16 vCPUs (Intel Xeon).", "r²SCAN single point (20 atoms, 147 k-points): 7 s on 16 vCPUs (AMD EPYC).", "Together these used 5.3 vCPU-minutes."]}}